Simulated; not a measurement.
{"formula": "K2VBr6", "space_group": "C2/m", "property": "relaxed structure and formation energy", "method": {"name": "r²SCAN+U+rVV10 (U = 1 eV on V)", "program": "dft", "known_error": "On oxides and halides with a U in our tests, it missed measured formation enthalpies by 0.03 eV per atom and volumes by 2% on average. Its competing phases and elements may have used any of our builds. Put on one zero, their energies agreed within 0.13 meV per atom in nine of ten, but about one magnetic run in fifty ended in another state."}, "notes": ["A learned potential took the relaxation's first steps, and DFT finished it. No distortion of lower symmetry was looked for, except any that an order of spins or orbitals brings, so the crystal may be unstable against one.", "The hull is built from a list of measured and predicted phases of these elements, in the same method. Most of those were relaxed by a learned potential and then loosely by DFT, which in a few left the potential's cell as it was.", "The energies of the metals with a U, and of O₂, F₂ and Cl₂, each have a shift that is fitted to measured formation enthalpies.", "A label such as Br1 counts that element's sites, in the structure's order.", "The formation energy is relative to bcc K, V's fitted energy and solid Br₂.", "In our tests on five chlorides and bromides, the gap in r²SCAN with a U was up to 1.5 eV too narrow.", "r²SCAN+U+rVV10 can choose the wrong magnetic order, or give one to a crystal that really has none.", "A U can give moments to a compound with one d electron that really has none, as it does the metal SrVO₃, and VO₂, whose ions really pair.", "With a U, an order of the d orbitals can distort a crystal far more than it really does."], "caution": "Some of these results are doubtful; see the notes after them.", "structure": {"cell": {"a": 9.846, "b": 10.851, "c": 6.974, "beta": 134.63}, "sites": [["K", "4h", 0, 0.2495, 0.5], ["V", "2a", 0, 0, 0], ["Br", "4g", 0, 0.2325, 0], ["Br", "4i", 0.1994, 0, 0.9061], ["Br", "4i", 0.2913, 0, 0.4875]], "relaxed_in": "r²SCAN+U+rVV10 (U = 1 eV on V)", "before_relaxation": {"source": "a calculated one, made by putting other elements into a structure from the Materials Project or the Crystallography Open Database and relaxing it with the learned potential PET-OMat", "space_group": "C2/m", "cell": {"a": 12.918, "b": 7.439, "c": 7.524, "beta": 125.36}, "sites": [["K", "4i", 0.249, 0, 0.7544], ["V", "2a", 0, 0, 0], ["Br", "4i", 0.2346, 0, 0.2818], ["Br", "8j", 0.0243, 0.2372, 0.7914]]}}, "values": {"formation_energy_eV_per_atom": -1.36, "energy_above_hull_meV_per_atom": 3, "band_gap_eV": 0.77, "gap_is_direct": false, "least_direct_gap_eV": 0.84, "density_g_per_cm3": 3.81, "volume_Å3_per_atom": 29.46, "magnetic_order": "ferromagnetic", "kind_of_order_is_decided_in_this_method": false, "net_moment_μB_per_formula_unit": 1.0, "dimensions_of_bonding": 3, "is_polar": false, "nearest_neighbours_Å": {"V–Br": 2.47, "K–Br": 3.37}, "neighbours": {"K": "12 Br (8 at 3.37 to 3.51 and 4 at 3.99 to 4.01 Å) [distorted KBr₁₂ cuboctahedron]", "V": "6 Br (4 at 2.47 and 2 at 2.52 Å) [VBr₆ octahedron]", "Br1": "1 V at 2.52 Å and 4 K (2 at 3.49 and 2 at 3.51 Å)", "Br2": "1 V at 2.47 Å and 4 K (2 at 3.38 and 2 at 4.01 Å)", "Br3": "1 V at 2.47 Å and 4 K (2 at 3.37 and 2 at 3.99 Å)"}, "lowest_mixture_of_other_formulas": [{"formula": "K3V2Br9", "space_group": "P6_3/m", "share_of_atoms": 0.778, "formation_energy_eV_per_atom": -1.456, "structure_is_by_analogy": true}, {"formula": "KBr3", "space_group": "Pnma", "share_of_atoms": 0.222, "formation_energy_eV_per_atom": -1.036, "structure_is_by_analogy": true}], "energy_above_that_mixture_meV_per_atom": 3}, "notes_on_the_results": {"notes": ["Another state ties with parallel spins, which are shown by convention.", "The lowest orders that were compared lie within 1 meV per magnetic atom of each other, so in this method the crystal would order only below about 10 K, if at all, unless other pairs of spins couple more strongly.", "Another structure of this formula, one built by analogy with a form of K₂VCl₆, in space group Fm-3m, lies 7 meV per atom above the crystal.", "The magnetic order is undecided, since the lowest states are too close to rank with confidence.", "The gap depends on the order: in r²SCAN+U+rVV10 and on the same k-points, another state, with opposed spins and no net moment, has a gap that is 0.22 eV wider.", "Occupations of the d shells' natural orbitals, out of 1 for each spin, with U = 1 eV on V: V, majority 0.99, 0.48, 0.44, 0.22, 0.20 and minority 0.37, 0.35, 0.15, 0.14, 0.09.", "The electrons with a U may settle in several states, and this is the lowest that a search found in this cell. The orbitals with a U have less symmetry than the starting structure, and the atoms were free to follow.", "The band gap is indirect, from Γ to the zone-boundary point k = (0, 1, 0). Both edges of the gap belong to the majority spin. The least direct gap within one spin lies at Γ. Here k is in the reciprocal axes of the conventional cell."]}, "run_times": {"relaxation_and_ground_state": ["The learned potential PET-OMat, first guess at the structure, which DFT may not use (9 atoms): 8 s on 4 vCPUs (Intel Xeon).", "r²SCAN+U+rVV10 single point, 7 runs (9 atoms): from 12 s (3×3×3 k-mesh, spin-polarised, light settings) to 29 s (36 k-points, spin-polarised) on 4 vCPUs (Intel Xeon), summing to 2.1 min.", "r²SCAN+U+rVV10 single point, 16 runs (spin-polarised): from 6 s (9 atoms, 128 k-points, light settings) to 24 s (18 atoms, 40 k-points, light settings) on 16 vCPUs, summing to 3.1 min.", "r²SCAN+U+rVV10 search for the lowest filling of the orbitals, 3 runs (9 atoms, spin-polarised, light settings): from 27 s (12 k-points) to 6.1 min (2×2×2 k-mesh) on 4 vCPUs (Intel Xeon), summing to 8.8 min.", "r²SCAN+U+rVV10 relaxation, 8 runs (spin-polarised): from 13 s (9 atoms, 80 k-points, 6 steps) to 57 s (9 atoms, 72 k-points, 6 steps) on 16 vCPUs, summing to 3.9 min.", "r²SCAN+U+rVV10 single point with band energies, 2 runs (9 atoms, 180 k-points, spin-polarised): 39 s (bands at 302 k-points) and 39 s (bands at 59 k-points) on 16 vCPUs (Intel Xeon).", "Together these used 3.0 vCPU-hours."]}}